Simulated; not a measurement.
{"formula": "CsSbF6", "space_group": "R-3", "property": "point defect", "of": {"defect": "O on F's site"}, "method": {"name": "HSE06 supercell at one k-point, with the atoms held where r²SCAN left them after a search in PBEsol, and corrected for its size", "program": "VASP 6.6.1, with our DFT code for the band gap and the permittivities, and pydefect 0.10.1 for the correction"}, "notes": ["Charges from +1 to −1 were calculated, in a supercell of 48 atoms whose images lie 9.5 Å apart. There, at one mean-value k-point, away from Γ, VASP relaxed eleven defect structures with PBEsol, and then, with r²SCAN, the best at each charge that the defect held. A relaxation stops, often at its first step in the second functional, once it is predicted to gain under 4 meV more in the first or 8 meV in the second, and that gain is counted. One that runs out of steps may have up to 50 meV left. The size correction (after Kumagai and Oba) uses a static permittivity of 4.6 to 4.8 by axis.", "VASP then ran HSE06 on three of the defect's structures and on the perfect cell, with the atoms held. Those are the states that were stable in r²SCAN or might become so, and the hybrid hasn't tested any other charge. The valence-band top is the perfect cell's highest level, moved by r²SCAN's step from its k-point to the true top, and the gap of 7.9 eV is HSE06's by our DFT code. These values leave out spin–orbit coupling, which hardly changes the ground state's gap.", "Each charge's spin was chosen at a k-point that splits degenerate levels, and in PBEsol unless another came close there, so a higher one may be the true one. Only the nearest neighbours are listed, so longer bonds may be left out.", "The remaining notes are on the crystal's structure and ground state.", "The gap of a halide in r²SCAN is typically 25 to 35% too narrow, by our tests."], "caution": "Some of these results are doubtful; see the notes after them.", "structure": {"cell": {"a": 7.867, "c": 8.088}, "sites": [["Cs", "3a", 0, 0, 0], ["Sb", "3b", 0, 0, 0.5], ["F", "18f", 0.051, 0.2156, 0.6376]], "relaxed_in": "r²SCAN", "starting_structure": "a measured one from the Crystallography Open Database"}, "values": {"host_band_gap_eV": 7.85, "stable_charges": [1, 0, -1], "transition_levels": [{"charges": "+1/0", "above_valence_band_eV": 1.7, "below_conduction_band_eV": 6.16}, {"charges": "0/-1", "above_valence_band_eV": 5.2, "below_conduction_band_eV": 2.65}]}, "ground_state": {"method": "r²SCAN", "program": "our DFT code", "energy_above_hull_meV_per_atom": 0, "magnetic_order": "none"}, "notes_on_the_results": {"notes": ["As the Fermi level rises through the gap, the defect's charge goes from +1 to 0, then −1. (+1/0) lies 1.70 eV above the valence-band top and 6.16 eV below the conduction-band bottom. (0/−1) lies 5.20 eV above the valence-band top and 2.65 eV below the conduction-band bottom.", "Counting from the valence-band top, the study from r²SCAN's energies, in the same gap, has (+1/0) at 1.83 eV; (0/−1) at 5.13 eV.", "At a charge of −1, it has 1 Sb at 1.84 Å, where F had 1 Sb at 1.90 Å. At a charge of 0, with one unpaired electron and 95% of the atoms' spin on one O, it has 1 Sb at 1.96 Å, where F had 1 Sb at 1.90 Å. At a charge of +1, with two unpaired electrons and 84% of the atoms' spin on one O, it has 1 F at 2.05 Å and 1 Sb at 2.16 Å, where F had 1 Sb at 1.90 Å, and lies 0.7 Å off the site.", "HSE06 often makes so wide a gap too narrow, by a few tenths of an eV or, in the widest, by over 2 eV, so levels may lie further from one edge or both than is given, and one just inside the true gap may be missed."], "on_the_method": {"known_error": "Only two deep acceptors' levels were checked, which were 0.06 and 0.13 eV deeper than measured."}}, "run_times": {"this_property": ["Our DFT code, r²SCAN single point (8 atoms, 81 k-points): 8 s on 4 vCPUs (Intel Xeon).", "Our DFT code, HSE06 single point with band energies (8 atoms, 54 k-points, bands at 1 k-point): 19 s on 16 vCPUs (AMD EPYC).", "Our DFT code, r²SCAN single point with band energies (8 atoms, 128 k-points, bands at 4 k-points): 13 s on 4 vCPUs (Intel Xeon).", "Our DFT code, r²SCAN DFPT Γ-point phonons, permittivity and Born charges with their ground state (8 atoms, 81 k-points, further k-points of its own for the field's response): 20 s on 16 vCPUs (AMD EPYC).", "pydefect, finite-size charge corrections, 12 runs: 2 to 3 s each on 4 vCPUs, summing to 26 s.", "Its runs, timed or not, include those on the perfect crystal, and the semilocal search for the defect's structures."]}}